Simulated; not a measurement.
{"formula": "Sc3MgIr8", "space_group": "P3m1", "property": "relaxed structure and formation energy", "method": {"name": "r²SCAN", "program": "dft", "known_error": "On alloys and other crystals with few anions or none in our tests, it missed measured formation enthalpies by 0.05 eV per atom and volumes by 1.5% on average. Its competing phases and elements may have used any of our builds. Put on one zero, their energies agreed within 0.13 meV per atom in nine of ten, but about one magnetic run in fifty ended in another state."}, "notes": ["A learned potential took the relaxation's first steps, and DFT finished it. No distortion of lower symmetry was looked for, except any that an order of spins or orbitals brings, so the crystal may be unstable against one.", "The values with spin–orbit coupling rest on a further run, with no atom moved. All the others leave it out.", "The hull is built from a list of measured and predicted phases of these elements, in the same method. Most of those were relaxed by a learned potential and then loosely by DFT, which in a few left the potential's cell as it was.", "In our tests the cohesive energies of 22 transition metals missed by 0.4 eV per atom on average, and a compound carries its elements' errors in proportion.", "The states at the Fermi level are averaged over about 0.1 eV.", "A label such as Sc1 counts that element's sites, in the structure's order.", "The formation energy is relative to hcp Sc (ferromagnetic in r²SCAN, unlike the real metal; the moments lower that metal by about 40 meV per Sc atom), hcp Mg and fcc Ir.", "Our list of phases has no other structure of this formula, so none was compared."], "values": {"formation_energy_eV_per_atom": -0.733, "energy_above_hull_meV_per_atom": 0, "cohesive_energy_eV_per_atom": 6.63, "band_gap_eV": 0.0, "states_at_fermi_level_per_eV_per_atom": 0.42, "unenhanced_sommerfeld_coefficient_mJ_per_K2_per_mol_of_atoms": 0.98, "density_g_per_cm3": 14.29, "volume_Å3_per_atom": 16.43, "magnetic_order": "none", "formation_energy_with_spin_orbit_eV_per_atom": -0.741, "band_gap_with_spin_orbit_eV": 0.0, "states_at_fermi_level_with_spin_orbit_per_eV_per_atom": 0.54, "dimensions_of_bonding": 3, "is_polar": true, "nearest_neighbours_Å": {"Ir–Ir": 2.52, "Sc–Ir": 2.96, "Mg–Ir": 3.01}, "neighbours": {"Sc1": "12 Ir (3 at 3.03, 6 at 3.04 and 3 at 3.05 Å), 1 Sc at 3.09 Å and 3 Mg at 3.18 Å", "Sc2": "12 Ir (6 at 3.00, 3 at 3.05 and 3 at 3.08 Å) and 4 Sc (1 at 3.09 and 3 at 3.26 Å)", "Sc3": "12 Ir (6 at 2.96, 3 at 3.07 and 3 at 3.14 Å), 1 Mg at 3.03 Å and 3 Sc at 3.26 Å", "Mg": "12 Ir (3 at 3.01, 3 at 3.04 and 6 at 3.05 Å) and 4 Sc (1 at 3.03 and 3 at 3.18 Å)", "Ir1": "6 Ir (3 at 2.60 and 3 at 2.62 Å) and 6 Sc (3 at 3.05 and 3 at 3.07 Å) [icosahedron]", "Ir2": "6 Ir (3 at 2.61 and 3 at 2.63 Å), 3 Mg at 3.04 Å and 3 Sc at 3.05 Å [icosahedron]", "Ir3": "6 Ir at 2.52 to 2.67 Å, 5 Sc (2 at 3.00, 2 at 3.04 and 1 at 3.14 Å) and 1 Mg at 3.01 Å [icosahedron]", "Ir4": "6 Ir at 2.53 to 2.66 Å, 4 Sc (2 at 2.96, 1 at 3.03 and 1 at 3.08 Å) and 2 Mg at 3.05 Å [icosahedron]"}, "lowest_mixture_of_other_formulas": [{"formula": "ScIr2", "space_group": "P6_3/mmc", "share_of_atoms": 0.667, "formation_energy_eV_per_atom": -0.848, "structure_is_from": "OQMD"}, {"formula": "ScMg3Ir8", "space_group": "P3m1", "share_of_atoms": 0.333, "formation_energy_eV_per_atom": -0.467, "structure_is_by_analogy": true}], "energy_above_that_mixture_meV_per_atom": -12}, "structure": {"cell": {"a": 5.191, "c": 8.451}, "sites": [["Sc", "1a", 0, 0, 0], ["Sc", "1a", 0, 0, 0.366], ["Sc", "1b", "1/3", "2/3", 0.5167], ["Mg", "1b", "1/3", "2/3", 0.8753], ["Ir", "1c", "2/3", "1/3", 0.4352], ["Ir", "1c", "2/3", "1/3", 0.9355], ["Ir", "3d", 0.4953, 0.5047, 0.187], ["Ir", "3d", 0.8373, 0.1627, 0.6861]], "relaxed_in": "r²SCAN", "before_relaxation": {"source": "a guess, made by putting other elements into another crystal's structure, and relaxing or resizing it with learned potentials", "space_group": "P3m1", "cell": {"a": 5.2, "c": 8.408}, "sites": [["Sc", "1a", 0, 0, 0], ["Sc", "1a", 0, 0, 0.3682], ["Sc", "1b", "1/3", "2/3", 0.5086], ["Mg", "1b", "1/3", "2/3", 0.8716], ["Ir", "1c", "2/3", "1/3", 0.4359], ["Ir", "1c", "2/3", "1/3", 0.9349], ["Ir", "3d", 0.4952, 0.5048, 0.1859], ["Ir", "3d", 0.8383, 0.1617, 0.6855]]}}, "notes_on_the_results": {"notes": ["The ScIr₂ in the mixture lies 37 meV per atom below a measured form, which is in space group Fd-3m (COD 2310175).", "The relaxed crystal is itself among the listed phases, one built by analogy with a form of Sc₃MgCu₈.", "No lower state came from starting with parallel spins."]}, "run_times": {"relaxation_and_ground_state": ["The learned potential PET-MAD, first guess at the structure, which DFT may not use (12 atoms): 16 s on 4 vCPUs (AMD EPYC).", "r²SCAN single point, 5 runs (12 atoms): from 16 s (240 k-points, light settings) to 39 s (450 k-points) on 4 vCPUs (AMD EPYC), summing to 2.3 min.", "r²SCAN relaxation (12 atoms, 240 k-points, 6 steps): 15 s on 16 vCPUs (AMD EPYC).", "r²SCAN single point with band energies (12 atoms, 288 k-points, bands at 173 k-points): 19 s on 16 vCPUs (AMD EPYC).", "r²SCAN single point with density of states (12 atoms, 144 k-points, 1,152-point k-mesh for the density of states): 14 s on 16 vCPUs (AMD EPYC).", "r²SCAN+SOC single point with density of states (12 atoms, 144 k-points, 1,152-point k-mesh for the density of states): 39 s on 16 vCPUs (AMD EPYC).", "Together these used 33 vCPU-minutes."]}}